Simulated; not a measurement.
{"title": "HCl splitting its H–Cl bond, from starts over GaCl₂ and O, on bare β-Ga₂O₃(010) (after 2 HCl)", "sort": "a cation's further halogenation", "process": "chemical etching, by neutral molecules or atoms in a vacuum, with no ions, light or solvent", "equation": "*GaCl₂ + HCl(g) → *GaCl₂–Cl + H (on 1 O), where Cl125 is shared with Ga107", "notation": "A star marks an atom that is bound to the rest of the solid, a dot a dangling bond, and (g) one molecule or atom in the gas. A cation is written with every halogen that touches it, shared ones included, and without its other anions, so that isn't its valence.", "surface": "bare β-Ga₂O₃(010). The surface had already been through *Ga + *O + HCl(g) → *Ga–Cl + *O–H. Then came *GaCl + *O + HCl(g) → *GaCl–Cl + *O–H. Each earlier step gave the lowest such product that a search found, whatever its barrier.", "molecules": ["HCl, hydrogen chloride"], "series": [{"series": "A molecule parts over two of the surface's atoms (the etchant: HCl; the proton's relay: none; the earlier steps: 2 × HCl on one cation; the atoms to which its halves are drawn: a cation and O)", "what_changes": "the surface and its site", "here": "bare β-Ga₂O₃(010); Ga and O"}, {"series": "A molecule parts over two of the surface's atoms (the etchant: HCl; the proton's relay: none; the surface: bare β-Ga₂O₃(010); the atoms to which its halves are drawn: Ga and O; the earlier steps' gas: HCl)", "what_changes": "the number of earlier steps on that atom", "here": "2"}, {"series": "A molecule parts over two of the surface's atoms (the etchant: HX; the proton's relay: none; the surface: bare β-Ga₂O₃(010); the earlier steps: 2 × HX on one Ga; the atoms to which its halves are drawn: Ga and O)", "what_changes": "the halogen X", "here": "Cl"}], "method": {"slab": "The slab was cut from the bulk crystal, with 6 planes, of which the lowest 2 are held. Its back is bare and relaxed. For this record DFT relaxed all but the 40 held atoms of the slab's 124 (Ga₄₈H₂O₇₂Cl₂), in a periodic cell of 11.59 by 12.21 Å at 104° (1.37 nm²) that is 25 Å high. The cell's sides and the held atoms' places were set beforehand, with our DFT code, another plane-wave PAW code.", "dft": "Plane-wave PAW DFT in VASP 6.6.1, with a cutoff of 500 eV, the Γ point alone, Gaussian smearing of 0.01 eV and a dipole correction. Each gas is one molecule in a box, at the same cutoff. The PAW datasets are VASP's Cl_h, Ga_d, H_GW and O_GW_new, whose projectors are applied in real space on slabs. Structures were converged on r²SCAN+rVV10's own forces, to 0.03 eV/Å unless a doubt says otherwise, by our optimiser, in which a learned potential only chooses the next point. Each energy is then a single point from a fresh start, with its total moment held at a whole number. Where a closed shell on a slab had orbitals that polarise easily, or a narrow gap, a start with opposed moments was tried too, and a triplet if that won, if the gap was narrow or, in r²SCAN+rVV10, if one atom had filled and empty levels close together. A molecule with a small gap was tried at other total moments. Other methods began from r²SCAN+rVV10's moments, and on a slab kept an open shell's total. The lowest state is given, and that search can miss a lower one. The values in HSE06-D3(BJ), rev-vdW-DF2 and RPBE are such single points on r²SCAN+rVV10's structures, and not those methods' own minima or saddles. RPBE has no dispersion term, so can put a state that dispersion binds, as it does a large adsorbed molecule, far too high. Short launches in RPBE start each run, seed its spins, and print the charges of r²SCAN+rVV10's orbitals, which they then hold still. Their energies and forces, of which VASP can warn, aren't used. HSE06's exact exchange is on VASP's coarser grid (PRECFOCK = Fast), which by an estimate puts about 1% of such cases off by 0.02 to 0.05 eV, or over 10% of a small value.", "search": "Paths were searched with the potential PET-MAD (PET-MAD-S 1.6, learned from r²SCAN without spin), with D3(BJ) added. From 2 choices of reacting atoms it relaxed 240 poses with the bonds half made, tried to climb from 48 of them to saddles, and drove the bonds from 78 other starts, and found 0 paths. One of the lowest paths was then tried in DFT. A path, or another reaction altogether, may exist. Beside those counts, a second search from 40 new starts, with another learned potential, offered DFT one further path.", "zero_point_terms": "They are harmonic, from the vibrations of 8 atoms at and around the reacting bonds, with all the others held. DFT's are from central differences of 0.03 Å, which soften the turning of an X–H, so that a free H₂'s or HF's reads up to about 200i cm⁻¹. "}, "known_errors": ["This sort of step hasn't been checked against measurements. Where 17 saddles from the same search were set against experiments, mostly for small molecules on silicon and metals, r²SCAN+rVV10's energy from the gas was off by 0.38 eV on average (70% of their mean size), and too low in 16. These checks, and any counts of repeated searches, are from calculations in our DFT code, another code. The quickest 26 of 28 steps that were searched afresh in both codes had the same sort of outcome, though in one a search found only a part of the path. Their r²SCAN+rVV10 barriers and other energies differed by a mean 0.018 eV (under 2%), and by at most 0.05 eV but for two reaction energies (0.13 and 0.28 eV), whose searches probably found different products. The other 2 weren't compared.", "In a random 44 steps with a whole barrier, a harder search from another seed moved that by a mean 0.04 eV (3%), and lowered no highest saddle by over 0.05 eV, but in two it found only a barrier 0.3 or 0.5 eV (5 or 48%) higher. Of eight with a partial or stray path, it lowered one by 1.05 eV (75% of those barriers' mean). Of 11 with no barrier, it gave a saddle in one. ", "Energies are electronic ones, extrapolated to no smearing, with no zero-point, thermal or entropy terms and no spin–orbit coupling. They hold for this slab and coverage, and the slab's size wasn't varied for this case.", "A surface that earlier steps prepared may not be in its lowest form. "], "doubts": ["Some of these results are doubtful; see the notes after them."], "reacting_bonds": {"mechanism_searched": "The molecule's Cl goes to Ga. Its H is drawn towards O, but may end elsewhere.", "where_the_product's_search_began": "over two bonded atoms", "bonds_to_form": ["Ga105–Cl125"], "bonds_to_break": ["Cl125–H126"], "pairs_that_the_search_drew_together": ["O119–H126"], "bonds_free_to_break_or_stay": ["Ga105–O119"]}, "outcome": "No path for this step was found, so the barrier is unknown. The search ended thus: “It reacted in another way first.” The product is the lowest that a separate search with the potential found, relaxed by DFT.", "values": [{"quantity": "barrier", "definition": "No path was found.", "eV": null}, {"quantity": "reaction energy, with further reactions", "definition": "The energy of the surface after the step less that of the reactants apart. It's negative where the step releases energy. It isn't that of the equation as written, since other bonds have changed too (in the surface after the step, Ga105–Cl121 parted).", "eV": {"r²SCAN+rVV10": -1.86, "HSE06-D3(BJ)": -1.75, "rev-vdW-DF2": -1.67, "RPBE": -1.01}, "agreement": "The slab's 3 methods with dispersion agree on the sign, and span 0.19 eV, or 10% of r²SCAN+rVV10's value. RPBE, without dispersion, has the same sign as r²SCAN+rVV10.", "zero_point_term_to_add_eV": {"r²SCAN+rVV10": 0.14}}], "states": {"about": "All of these are r²SCAN+rVV10's, unless a key names another method. An atom's number is its place in the cell, and a bonded neighbour is any atom within about 1.3 times the sum of the covalent radii, which at a saddle can be a mere contact. Energies count from the surface before the step, with any arriving gas far away. Stiff vibrations are the harmonic ones above 1300 cm⁻¹, of the atoms around the reacting bonds alone. A slab's gap and edges are those of the whole thin slab at its k-points, surface states and underside included, so they aren't the material's own. Where a molecule has no bound empty level, its LUMO is a state of its box. The dipole is the whole cell's, and is positive where its positive end is on top. Bader's charges are from VASP's smooth valence density, in basins that critic2 found, and in tests lay up to 0.23 e from those of our DFT code (about 6% of Si's, and 10% of H's). ", "in_order": [{"state": "the surface before the step", "is": "a minimum", "lengths_Å": {"Ga105–O119": 1.79}, "bonded_neighbours_Å": {"Ga105": "O119 1.79, O117 1.88, Cl123 2.12, Cl121 2.31", "O119": "Ga105 1.79, Ga81 1.80"}, "bader_charges_e": {"Ga105": 1.76, "O119": -1.25}, "gap_eV": {"r²SCAN+rVV10": 1.9, "HSE06-D3(BJ)": 3.08}, "band_edges_from_the_vacuum_eV": {"r²SCAN+rVV10": {"highest_filled": -6.51, "lowest_empty": -4.61}, "HSE06-D3(BJ)": {"highest_filled": -7.32, "lowest_empty": -4.24}}, "dipole_e_Å": -0.09, "angles_deg": {"Ga105–O119–Ga81": 121}}, {"state": "the arriving gas", "is": "a molecule of HCl", "lengths_Å": {"Cl125–H126": 1.28}, "stiff_vibrations_per_cm": [2979], "bonded_neighbours_Å": {"Cl125": "H126 1.28", "H126": "Cl125 1.28"}, "bader_charges_e": {"Cl125": -0.3, "H126": 0.3}, "homo_lumo_gap_eV": {"r²SCAN+rVV10": 7.79, "HSE06-D3(BJ)": 8.3}}, {"state": "the surface after the step", "is": "a minimum", "energy_eV": -1.86, "lengths_Å": {"Ga105–Cl125": 2.2, "Cl125–H126": 3.68, "O119–H126": 1.02, "Ga105–O119": 1.87}, "stiff_vibrations_per_cm": [2762], "bonded_neighbours_Å": {"Ga105": "O117 1.85, O119 1.87, Cl123 2.12, Cl125 2.20", "O119": "H126 1.02, Ga81 1.86, Ga105 1.87", "Cl125": "Ga105 2.20, Ga107 2.73", "H126": "O119 1.02"}, "bader_charges_e": {"Ga105": 1.77, "O119": -1.33, "Cl125": -0.59, "H126": 0.69, "sum over the atoms from the gas": 0.1}, "gap_eV": {"r²SCAN+rVV10": 1.84, "HSE06-D3(BJ)": 3.02}, "band_edges_from_the_vacuum_eV": {"r²SCAN+rVV10": {"highest_filled": -6.62, "lowest_empty": -4.78}, "HSE06-D3(BJ)": {"highest_filled": -7.42, "lowest_empty": -4.4}}, "dipole_e_Å": -0.17, "other_bonds_since_the_reactants": "Ga102–O112 and Ga107–Cl125 formed, and Ga105–Cl121 parted"}]}, "structures": {"about": "Positions in Å of the reacting groups and the atoms that hold them, with the vacuum along +z. The minima and saddles are r²SCAN+rVV10's. The slab is periodic in its plane, so two bonded atoms may be printed a cell apart.", "the surface before the step": "Ga81 3.01 6.96 12.33; Ga105 1.68 5.69 14.85; Ga107 0.06 7.85 13.54; O117 0.20 5.92 13.72; O119 3.11 5.92 13.79; Cl121 1.09 7.74 15.72; Cl123 1.71 4.09 16.24", "the surface after the step": "Ga81 2.93 7.11 12.26; Ga105 1.68 5.82 14.96; Ga107 -0.23 7.96 13.73; O117 0.26 6.00 13.77; O119 3.12 6.09 13.80; Cl121 -1.86 8.10 15.22; Cl123 1.94 4.06 16.13; Cl125 1.52 7.83 15.82; H126 4.11 5.94 14.00"}, "notes_on_the_results": {"doubts": ["By the surface after the step, Ga102–O112 formed, and Ga105–Cl121 parted too. The search didn't ask for that, and the energies include it.", "One of the potential's lowest adsorbed complexes reacted as DFT relaxed it, by this step or another, so there may be a way with no barrier."]}, "run_times": ["search for the lowest product with the learned potential PET-MAD and D3(BJ), 3 runs (122 to 126 atoms): 350 to 570 s each on 16 vCPUs (AMD EPYC, Intel Xeon).", "r²SCAN+rVV10 relaxation in VASP, with the learned potential PET-MAD choosing the steps, 10 runs (120 to 126 atoms): 695 to 5,199 s each on 32 vCPUs (AMD EPYC, Intel Xeon).", "r²SCAN+rVV10 single point in VASP, after a rough start in RPBE, 10 runs (120 to 126 atoms): 464 to 886 s each on 32 vCPUs (AMD EPYC, Intel Xeon).", "r²SCAN+rVV10 relaxation of a molecule in VASP, with the learned potential PET-MAD choosing the steps (2 atoms): 57 s on 8 vCPUs (AMD EPYC).", "r²SCAN+rVV10 single point of a molecule in VASP, after a rough start in RPBE (2 atoms): 91 s on 8 vCPUs (AMD EPYC).", "relaxations with the learned potential PET-MAD and D3(BJ) (124 atoms): 230 s on 8 vCPUs (AMD EPYC).", "search for the step's paths with the learned potential PET-MAD and D3(BJ), 2 runs (126 atoms): 3,336 to 8,024 s each on 16 vCPUs (AMD EPYC, Intel Xeon).", "starts for a second search with the learned potential PET-MAD and D3(BJ), 2 runs (126 atoms): 323 to 328 s each on 8 vCPUs (AMD EPYC, Intel Xeon).", "searches for saddles and their ends with a learned potential, and not DFT, 2 runs (126 atoms): 84 to 129 s each on one shared H100.", "single points on a second search's paths with the learned potential PET-MAD and D3(BJ), 2 runs (126 atoms): 96 to 102 s each on 4 vCPUs (AMD EPYC, Intel Xeon).", "r²SCAN+rVV10 search for saddles and their ends in VASP, with the learned potential PET-MAD choosing the steps, 2 runs (126 atoms): 5,543 to 39,290 s each on 32 vCPUs (AMD EPYC, Intel Xeon).", "rev-vdW-DF2 single point of a molecule in VASP, after a rough start in RPBE (2 atoms): 48 s on 8 vCPUs (AMD EPYC).", "RPBE single point of a molecule in VASP, after a rough start in RPBE (2 atoms): 26 s on 8 vCPUs (AMD EPYC).", "HSE06-D3(BJ) single point of a molecule in VASP, after a rough start in RPBE (2 atoms): 37 s on 8 vCPUs (AMD EPYC).", "rev-vdW-DF2 single point in VASP, after a rough start in RPBE, 2 runs (124 to 126 atoms): 606 to 762 s each on 16 vCPUs (AMD EPYC).", "RPBE single point in VASP, after a rough start in RPBE, 2 runs (124 to 126 atoms): 481 to 525 s each on 16 vCPUs (AMD EPYC, Intel Xeon).", "HSE06-D3(BJ) single point in VASP, after a rough start in RPBE, 2 runs (124 to 126 atoms): 1,516 to 1,927 s each on 32 vCPUs (Intel Xeon).", "r²SCAN+rVV10 force constants by finite differences in VASP, 2 runs (124 to 126 atoms): 6,632 to 10,219 s each on 32 vCPUs (AMD EPYC).", "r²SCAN+rVV10 force constants by finite differences in VASP (2 atoms): 359 s on 8 vCPUs (AMD EPYC)."]}